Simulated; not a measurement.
{"formula": "Tl2SeO4", "space_group": "Pnma", "property": "formation and cohesive energy", "units": {"formation energy": "eV per atom", "cohesive energy": "eV per atom"}, "notes": ["The measured volume is a single paper's, mostly at room temperature, and other papers' can differ from it by 1 or 2%.", "These energies are for 0 K, without zero-point motion, and without spin–orbit coupling unless their method names it.", "The starting structure is a measured one from the Crystallography Open Database, with 28 atoms in the primitive cell.", "A method without structure_from relaxed the crystal itself. Its time sums all of its runs on this crystal, with any search of magnetic orders. A method with structure_from starts from that ground state, whose runs its time leaves out, and so does one with relaxed_again_from, which then relaxes the crystal by its own method. Runs on elements and free atoms, which many crystals share, are mostly left out too. Machines differ, so like runs' times can differ severalfold. K-points are counted before symmetry."], "caution": "Some of these results are doubtful; see the notes after them.", "calculated": {"the local density approximation": [{"method": "LDA", "program": "our DFT code", "notes": ["Its PAW files were made for PBE, and in tests two programs' LDA formation energies typically differed by 0.01 eV per atom, and by 0.02 in oxides."], "caution": "Some of these results are doubtful; see the notes after them.", "values": {"formation energy": -0.97}, "volume_above_measured_percent": -8.5, "vCPU_hours": 0.41, "longest_run": "Our DFT code, LDA relaxation (28 atoms, 16 k-points, 10 steps): 56 s on 4 vCPUs (Intel Xeon)"}], "GGAs": [{"method": "BLYP", "program": "our DFT code", "caution": "Some of these results are doubtful; see the notes after them.", "values": {"formation energy": -0.848}, "volume_above_measured_percent": 22.3, "vCPU_hours": 0.58, "longest_run": "Our DFT code, BLYP relaxation (28 atoms, 16 k-points, 10 steps): 86 s on 4 vCPUs (Intel Xeon)"}, {"method": "PBE", "program": "our DFT code", "caution": "Some of these results are doubtful; see the notes after them.", "values": {"formation energy": -0.833}, "volume_above_measured_percent": 13.5, "vCPU_hours": 0.59, "longest_run": "Our DFT code, PBE relaxation (28 atoms, 16 k-points, 9 steps): 61 s on 4 vCPUs (Intel Xeon)"}, {"method": "PBEsol", "program": "our DFT code", "caution": "Some of these results are doubtful; see the notes after them.", "values": {"formation energy": -0.832}, "volume_above_measured_percent": -2.0, "vCPU_hours": 0.41, "longest_run": "Our DFT code, PBEsol relaxation (28 atoms, 16 k-points, 9 steps): 56 s on 4 vCPUs (Intel Xeon)"}, {"method": "revPBE", "program": "our DFT code", "caution": "Some of these results are doubtful; see the notes after them.", "values": {"formation energy": -0.769}, "volume_above_measured_percent": 66.9, "vCPU_hours": 0.68, "longest_run": "Our DFT code, revPBE relaxation (28 atoms, 16 k-points, 19 steps): 3.5 min on 4 vCPUs (Intel Xeon)"}, {"method": "RPBE", "program": "our DFT code", "caution": "Some of these results are doubtful; see the notes after them.", "values": {"formation energy": -0.782}, "volume_above_measured_percent": 49.5, "vCPU_hours": 0.82, "longest_run": "Our DFT code, RPBE relaxation (28 atoms, 16 k-points, 15 steps): 2.5 min on 4 vCPUs (Intel Xeon)"}], "GGAs with dispersion forces": [{"method": "BEEF-vdW", "program": "VASP 6.6.1", "caution": "Some of these results are doubtful; see the notes after them.", "values": {"formation energy": -0.863}, "volume_above_measured_percent": 14.3}, {"method": "optB86b-vdW", "program": "VASP 6.6.1", "values": {"formation energy": -0.882}, "volume_above_measured_percent": -1.2}, {"method": "optB88-vdW", "program": "VASP 6.6.1", "values": {"formation energy": -0.919}, "volume_above_measured_percent": 0.0}, {"method": "PBE+D3", "program": "our DFT code", "caution": "Some of these results are doubtful; see the notes after them.", "values": {"formation energy": -0.906}, "volume_above_measured_percent": 9.5, "vCPU_hours": 0.44, "longest_run": "Our DFT code, PBE+D3 relaxation (28 atoms, 16 k-points, 11 steps): 76 s on 4 vCPUs (Intel Xeon)"}, {"method": "rev-vdW-DF2", "program": "VASP 6.6.1", "values": {"formation energy": -0.874}, "volume_above_measured_percent": -0.2}, {"method": "revPBE+D3", "program": "our DFT code", "caution": "Some of these results are doubtful; see the notes after them.", "values": {"formation energy": -0.934}, "volume_above_measured_percent": 11.0, "vCPU_hours": 0.6, "longest_run": "Our DFT code, revPBE+D3 relaxation (28 atoms, 12 k-points, 16 steps): 73 s on 4 vCPUs (Intel Xeon)"}, {"method": "rVV10", "program": "VASP 6.6.1", "values": {"formation energy": -0.884}, "volume_above_measured_percent": 0.0}, {"method": "vdW-DF-cx", "program": "VASP 6.6.1", "values": {"formation energy": -0.832}, "volume_above_measured_percent": -2.2}, {"method": "vdW-DF2", "program": "VASP 6.6.1", "values": {"formation energy": -0.936}, "volume_above_measured_percent": 9.8}, {"method": "vdW-DF3-opt2", "program": "VASP 6.6.1", "values": {"formation energy": -0.893}, "volume_above_measured_percent": -1.5}], "meta-GGAs": [{"method": "LAK", "program": "VASP 6.6.1", "values": {"formation energy": -1.028}, "volume_above_measured_percent": 2.8}, {"method": "MS2", "program": "VASP 6.6.1", "caution": "Some of these results are doubtful; see the notes after them.", "values": {"formation energy": -0.813}, "volume_above_measured_percent": -0.8}, {"method": "revTPSS", "program": "VASP 6.6.1", "notes": ["In our tests this functional took one or more elements, which it isn't run on, to energies that seem too low by over 0.1 eV per atom. A compound could do the same."], "caution": "Some of these results are doubtful; see the notes after them.", "values": {"formation energy": -0.768}, "volume_above_measured_percent": 1.0}, {"method": "r²SCAN", "program": "our DFT code", "values": {"formation energy": -0.908, "cohesive energy": 3.49}, "volume_above_measured_percent": 0.0, "vCPU_hours": 0.62, "longest_run": "Our DFT code, r²SCAN single point (28 atoms, 16 k-points, spin-polarised): 43 s on 4 vCPUs (AMD EPYC)"}, {"method": "r²SCAN", "program": "VASP 6.6.1", "values": {"formation energy": -0.91, "cohesive energy": 3.47}, "volume_above_measured_percent": 0.1}, {"method": "r²SCAN+D3", "program": "our DFT code", "caution": "Some of these results are doubtful; see the notes after them.", "values": {"formation energy": -0.934}, "volume_above_measured_percent": -1.8, "vCPU_hours": 0.78, "longest_run": "Our DFT code, r²SCAN+D3 single point (28 atoms, 24 k-points, spin-polarised): 47 s on 4 vCPUs (Intel Xeon)"}, {"method": "r²SCAN+D4", "program": "our DFT code", "values": {"formation energy": -0.968}, "volume_above_measured_percent": -2.6, "vCPU_hours": 0.54, "longest_run": "Our DFT code, r²SCAN+D4 single point (28 atoms, 24 k-points, spin-polarised): 44 s on 4 vCPUs (Intel Xeon)"}, {"method": "r²SCAN+rVV10", "program": "our DFT code", "values": {"formation energy": -0.933, "cohesive energy": 3.62}, "volume_above_measured_percent": -4.3, "vCPU_hours": 0.55, "longest_run": "Our DFT code, r²SCAN+rVV10 single point (28 atoms, 16 k-points, spin-polarised): 40 s on 4 vCPUs (Intel Xeon)"}, {"method": "SCAN", "program": "VASP 6.6.1", "values": {"formation energy": -0.897}, "volume_above_measured_percent": -1.7}, {"method": "r²SCAN+rVV10, corrected for spin–orbit coupling", "program": "our DFT code", "structure_from": "r²SCAN+rVV10", "spin_orbit_shift_from": {"formation energy": "r²SCAN+rVV10+SOC in our DFT code"}, "values": {"formation energy": -0.877}, "vCPU_hours": 0.26, "longest_run": "Our DFT code, r²SCAN+rVV10+SOC single point with band energies (28 atoms, 12 k-points, bands at 15 k-points): 58 s on 16 vCPUs (Intel Xeon)"}, {"method": "r²SCAN, corrected for spin–orbit coupling", "program": "our DFT code", "structure_from": "r²SCAN", "spin_orbit_shift_from": {"formation energy": "r²SCAN+SOC in our DFT code"}, "values": {"formation energy": -0.853}, "vCPU_hours": 0.2, "longest_run": "Our DFT code, r²SCAN+SOC single point with band energies (28 atoms, 12 k-points, bands at 15 k-points): 44 s on 16 vCPUs (AMD EPYC)"}], "hybrid functionals": [{"method": "B3LYP", "program": "our DFT code", "caution": "Some of these results are doubtful; see the notes after them.", "values": {"formation energy": -0.874}, "volume_above_measured_percent": 13.3, "vCPU_hours": 2.2, "longest_run": "Our DFT code, B3LYP relaxation (28 atoms, 8 k-points, 8 steps): 4.5 min on 16 vCPUs (Intel Xeon)"}, {"method": "HSE06", "program": "our DFT code", "caution": "Some of these results are doubtful; see the notes after them.", "values": {"formation energy": -0.818}, "volume_above_measured_percent": 7.2, "vCPU_hours": 1.8, "longest_run": "Our DFT code, HSE06 relaxation (28 atoms, 8 k-points, 9 steps): 1.7 min on 16 vCPUs (Intel Xeon)"}, {"method": "HSE06+D3", "program": "our DFT code", "caution": "Some of these results are doubtful; see the notes after them.", "values": {"formation energy": -0.891}, "volume_above_measured_percent": 9.1, "vCPU_hours": 1.3, "longest_run": "Our DFT code, HSE06+D3 relaxation (28 atoms, 8 k-points, 8 steps): 84 s on 16 vCPUs (AMD EPYC)"}, {"method": "HSEsol", "program": "our DFT code", "caution": "Some of these results are doubtful; see the notes after them.", "values": {"formation energy": -0.824}, "volume_above_measured_percent": -0.6, "vCPU_hours": 3.6, "longest_run": "Our DFT code, HSEsol relaxation (28 atoms, 8 k-points, 11 steps): 8.0 min on 16 vCPUs (AMD EPYC)"}, {"method": "PBE0", "program": "our DFT code", "caution": "Some of these results are doubtful; see the notes after them.", "values": {"formation energy": -0.83}, "volume_above_measured_percent": 6.8, "vCPU_hours": 1.8, "longest_run": "Our DFT code, PBE0 relaxation (28 atoms, 8 k-points, 9 steps): 2.0 min on 16 vCPUs (Intel Xeon)"}, {"method": "r²SCAN0", "program": "our DFT code", "caution": "Some of these results are doubtful; see the notes after them.", "values": {"formation energy": -0.89}, "volume_above_measured_percent": 1.2, "vCPU_hours": 2.2, "longest_run": "Our DFT code, r²SCAN0 relaxation (28 atoms, 8 k-points, 8 steps): 4.3 min on 16 vCPUs (Intel Xeon)"}, {"method": "r²SCANh", "program": "our DFT code", "values": {"formation energy": -0.9}, "volume_above_measured_percent": 0.4, "vCPU_hours": 1.3, "longest_run": "Our DFT code, r²SCANh single point with band energies (28 atoms, 18 k-points, bands at 2 k-points): 54 s on 16 vCPUs (AMD EPYC)"}, {"method": "HSE06, corrected for spin–orbit coupling", "program": "our DFT code", "structure_from": "HSE06", "spin_orbit_shift_from": {"formation energy": "r²SCAN+SOC in our DFT code"}, "caution": "Some of these results are doubtful; see the notes after them.", "values": {"formation energy": -0.762}, "vCPU_hours": 1.7, "longest_run": "Our DFT code, HSE06+SOC single point with band energies (28 atoms, 8 k-points, bands at 3 k-points): 3.1 min on 32 vCPUs (AMD EPYC)"}]}, "without_a_value": [{"methods": ["AM05 in VASP"], "why": "It ran, and gave no value of this that we count. Its report says: Elemental O couldn't be calculated in AM05, so there is no formation energy."}, {"methods": ["OFR2 in VASP"], "why": "Our set-up doesn't run it."}], "notes_on_the_results": {"notes_on_several_methods": [{"methods": ["LDA", "BLYP", "PBE", "PBEsol", "revPBE", "RPBE", "BEEF-vdW", "MS2", "revTPSS", "B3LYP", "HSE06", "HSEsol", "PBE0", "r²SCAN0", "HSE06, corrected for spin–orbit coupling"], "note": "Its relaxation moved far from the starting structure, so its bonding may differ from the real crystal's."}, {"methods": ["PBE+D3", "revPBE+D3", "r²SCAN+D3", "HSE06+D3"], "note": "D3's coefficients change steeply with this crystal's size, which may have given it a false cell, energy, modulus or magnetic order."}]}}